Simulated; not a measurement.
{"formula": "KCd2SbBr8", "space_group": "P2/m", "property": "relaxed structure and formation energy", "method": {"name": "r²SCAN+rVV10", "program": "dft"}, "notes": ["A learned potential took the relaxation's first steps, and DFT finished it. No distortion of lower symmetry was looked for, except any that an order of spins or orbitals brings, so the crystal may be unstable against one.", "The values with spin–orbit coupling rest on a further run, with no atom moved. All the others leave it out.", "The hull is built from a list of measured and predicted phases of these elements, in the same method. Most of those were relaxed by a learned potential and then loosely by DFT, which in a few left the potential's cell as it was.", "A label such as Br1 counts that element's sites, in the structure's order.", "The formation energy is relative to bcc K, hcp Cd, rhombohedral Sb and solid Br₂.", "Our list of phases has no other structure of this formula, so none was compared.", "The gap of a halide in r²SCAN+rVV10 is typically 25 to 35% too narrow, by our tests."], "caution": "Some of these results are doubtful; see the notes after them.", "structure": {"cell": {"a": 6.473, "b": 8.49, "c": 6.865, "beta": 90.48}, "sites": [["K", "1a", 0, 0, 0], ["Cd", "2l", 0.5, 0.2443, 0.5], ["Sb", "1b", 0, 0.5, 0], ["Br", "2m", 0.2641, 0, 0.6297], ["Br", "2n", 0.2538, 0.5, 0.6546], ["Br", "4o", 0.2635, 0.2746, 0.1632]], "relaxed_in": "r²SCAN+rVV10", "before_relaxation": {"source": "a calculated one from the Alexandria database", "space_group": "P-1", "cell": {"a": 6.901, "b": 6.92, "c": 9.418, "alpha": 81.01, "beta": 80.53, "gamma": 80.59}, "sites": [["K", "1a", 0, 0, 0], ["Cd", "2i", 0.4395, 0.4446, 0.2232], ["Sb", "1b", 0, 0, 0.5], ["Br", "2i", 0.1898, 0.755, 0.7232], ["Br", "2i", 0.2586, 0.8222, 0.2731], ["Br", "2i", 0.2629, 0.2798, 0.4826], ["Br", "2i", 0.3151, 0.3325, 0.0001]]}}, "values": {"formation_energy_eV_per_atom": -1.003, "energy_above_hull_meV_per_atom": 86, "cohesive_energy_eV_per_atom": 2.52, "band_gap_eV": 2.06, "gap_is_direct": false, "least_direct_gap_eV": 2.18, "density_g_per_cm3": 4.51, "volume_Å3_per_atom": 31.44, "magnetic_order": "none", "formation_energy_with_spin_orbit_eV_per_atom": -0.997, "band_gap_with_spin_orbit_eV": 1.98, "least_direct_gap_with_spin_orbit_eV": 2.11, "dimensions_of_bonding": 3, "is_polar": false, "nearest_neighbours_Å": {"Cd–Br": 2.73, "Sb–Br": 2.79, "K–Br": 3.08}, "neighbours": {"K": "6 Br (2 at 3.08 and 4 at 3.09 Å) [KBr₆ octahedron, angles 82 to 98°]", "Cd": "6 Br (2 at 2.73, 2 at 2.77 and 2 at 2.90 Å) [CdBr₆ octahedron, angles 81 to 98°]", "Sb": "6 Br (4 at 2.79 and 2 at 2.90 Å) [SbBr₆ octahedron, angles 87 to 93°]", "Br1": "2 Cd at 2.73 Å (99° apart) and 1 K at 3.08 Å", "Br2": "1 Sb at 2.90 Å and 2 Cd at 2.90 Å", "Br3": "1 Cd at 2.77 Å, 1 Sb at 2.79 Å and 1 K at 3.09 Å"}, "lowest_mixture_of_other_formulas": [{"formula": "CdBr2", "space_group": "P6_3mc", "share_of_atoms": 0.5, "formation_energy_eV_per_atom": -1.048, "structure_is_from": "the Materials Project"}, {"formula": "K3Sb2Br9", "space_group": "P2_1/c", "share_of_atoms": 0.389, "formation_energy_eV_per_atom": -1.264, "structure_is_by_analogy": true}, {"formula": "SbBr3", "space_group": "Pnma", "share_of_atoms": 0.111, "formation_energy_eV_per_atom": -0.663, "structure_is_from": "the Materials Project"}], "energy_above_that_mixture_meV_per_atom": 86}, "notes_on_the_results": {"notes": ["The crystal's relaxation moved far from the starting structure.", "The crystal's relaxation began in space group P-1 with 12 atoms in the primitive cell, and ended within 0.03 Å of the higher symmetry of space group P2/m.", "Through its 6 Br, Cd shares edges with 2 Cd, and corners with 4 Sb. Through its 6 Br, Sb shares corners with 8 Cd. That count leaves out K.", "No moments survive from a start with parallel spins.", "The band gap is indirect, from a point near k = (0.33, 0.5, −0.28) to the zone-boundary point k = (0.5, 0, 0). The least direct gap lies at the zone-boundary point k = (0.5, 0, 0). Here k is in the reciprocal axes of the conventional cell."], "on_the_method": {"known_error": "On compounds with a large volume per atom in our tests, it missed measured formation enthalpies by 0.06 eV per atom and volumes by 1.7% on average. Its competing phases and elements may have used any of our builds. Put on one zero, their energies agreed within 0.13 meV per atom in nine of ten, but about one magnetic run in fifty ended in another state."}}, "run_times": {"relaxation_and_ground_state": ["The learned potential PET-MAD, first guess at the structure, which DFT may not use (12 atoms): 8 s on 4 vCPUs (AMD EPYC).", "r²SCAN+rVV10 single point (12 atoms, 24 k-points, spin-polarised): 8 s on 16 vCPUs (Intel Xeon).", "r²SCAN+rVV10 single point (12 atoms, 3×3×3 k-mesh): 15 s on 4 vCPUs (Intel Xeon).", "r²SCAN+rVV10 relaxation, 3 runs (12 atoms): from 7 s (36 k-points, 2 steps) to 22 s (24 k-points, 17 steps) on 16 vCPUs (Intel Xeon), summing to 49 s.", "r²SCAN+rVV10 single point with band energies, 3 runs (12 atoms, 36 k-points): from 9 s (bands at 46 k-points) to 17 s (bands at 105 k-points) on 16 vCPUs (Intel Xeon), summing to 39 s.", "r²SCAN+rVV10+SOC single point with band energies (12 atoms, 3×3×3 k-mesh, bands at 13 k-points): 15 s on 16 vCPUs (Intel Xeon).", "Together these used 31 vCPU-minutes."]}}